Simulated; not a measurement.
{"formula": "NaYSiO4", "space_group": "Pnma", "property": "electric field gradients and quadrupole couplings", "method": {"name": "r²SCAN", "program": "dft", "known_error": "In our tests on 74 crystals, 83 quadrupole couplings of various elements lay typically 10% from the measured ones, and within 25% four times in five, though small ones can be far off."}, "notes": ["The gradients are for atoms at rest. Vzz is the tensor's principal value of largest size. A coupling is the size of eQVzz/h, for the isotope's tabulated quadrupole moment Q (Stone, IAEA, INDC(NDS)-0833, 2021). A site's number counts its element's sites in the structure's order.", "The remaining notes are on the crystal's structure and ground state.", "The gap in r²SCAN is typically 20 to 30% too narrow, by our tests."], "caution": "Some of these results are doubtful; see the notes after them.", "structure": {"cell": {"a": 11.157, "b": 6.413, "c": 5.125}, "sites": [["Na", "4a", 0, 0, 0], ["Y", "4c", 0.2197, 0.25, 0.499], ["Si", "4c", 0.401, 0.25, 0.9367], ["O", "4c", 0.038, 0.25, 0.6698], ["O", "4c", 0.388, 0.25, 0.2498], ["O", "8d", 0.1704, 0.552, 0.2971]], "relaxed_in": "r²SCAN", "starting_structure": "a measured one from the Crystallography Open Database"}, "values": {"sites": {"Na": {"Vzz_1e21_V_per_m2": 1.31, "asymmetry": 0.46, "Vzz_axis": "at 71° to its shortest bond (to O)", "isotope": "23Na", "quadrupole_coupling_size_MHz": 3.29, "highest_NQR_line_MHz": 1.7}, "Y": {"Vzz_1e21_V_per_m2": 8.88, "asymmetry": 0.47}, "Si": {"Vzz_1e21_V_per_m2": -2.26, "asymmetry": 0.99}, "O1": {"Vzz_1e21_V_per_m2": 4.66, "asymmetry": 0.16, "isotope": "17O", "quadrupole_coupling_size_MHz": 2.89, "highest_NQR_line_MHz": 0.862}, "O2": {"Vzz_1e21_V_per_m2": 4.36, "asymmetry": 0.21, "isotope": "17O", "quadrupole_coupling_size_MHz": 2.7, "highest_NQR_line_MHz": 0.802}, "O3": {"Vzz_1e21_V_per_m2": 3.88, "asymmetry": 0.13, "isotope": "17O", "quadrupole_coupling_size_MHz": 2.4, "highest_NQR_line_MHz": 0.718}}}, "ground_state": {"method": "r²SCAN", "program": "dft", "energy_above_hull_meV_per_atom": 0, "magnetic_order": "none"}, "notes_on_the_results": {"notes": ["Where the asymmetry is near 1, Vzz's sign and axis say little.", "The remaining notes are on the crystal's structure and ground state.", "The crystal's relaxation began in space group Pna2_1 with 28 atoms in the primitive cell, and ended within 0.03 Å of the higher symmetry of space group Pnma.", "Learned potentials relaxed some other structures of this formula and put them higher, and DFT didn't calculate them, so one may still be lower."]}, "run_times": {"this_property": ["r²SCAN single point with electric field gradients (28 atoms, 108 k-points): 9 s on 16 vCPUs (AMD EPYC)."]}}